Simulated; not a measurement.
{"formula": "CsGdS2", "space_group": "R-3m", "property": "electric field gradients and quadrupole couplings", "method": {"name": "r²SCAN+rVV10", "program": "dft", "known_error": "In our tests on 74 crystals, none a known magnet or with a U, 83 quadrupole couplings lay typically 10% from the measured ones, but small ones can be far off, and in four salts with nearly degenerate d orbitals Fe's Mössbauer splittings were mostly 1.6 to 3 times too large."}, "notes": ["The gradients are for atoms at rest. Vzz is the tensor's principal value of largest size. A coupling is the size of eQVzz/h, for the isotope's tabulated quadrupole moment Q (Stone, IAEA, INDC(NDS)-0833, 2021).", "Spin–orbit coupling is left out, which can move the gradients at and beside Gd. In our tests it moved some heavy elements' by next to nothing, and Bi's in Bi₂Se₃ by over half.", "The gradient at Gd is less sure than the known error says: in our tests on three metals, Gd's was 0.4 to 1.6 times the measured one.", "The gradients are those of the magnetic state, whose order, uneven filling of the orbitals or slight distortion can give a site a gradient or an asymmetry that the structure's symmetry forbids. Where it makes a site's atoms differ, the largest is given. An NQR line leaves out the hyperfine field of that order, which would split it.", "The remaining notes are on the crystal's structure and ground state.", "The gap in r²SCAN+rVV10 is typically 20 to 30% too narrow, by our tests.", "r²SCAN+rVV10 can choose the wrong magnetic order, or give one to a crystal that really has none."], "values": {"sites": {"Cs": {"Vzz_1e21_V_per_m2": -17.2, "asymmetry": 0.0, "isotope": "133Cs", "quadrupole_coupling_size_MHz": 1.42, "highest_NQR_line_MHz": 0.305}, "Gd": {"Vzz_1e21_V_per_m2": 5.5, "asymmetry": 0.01, "isotope": "155Gd", "quadrupole_coupling_size_MHz": 169, "highest_NQR_line_MHz": 84.4}, "S": {"Vzz_1e21_V_per_m2": -0.112, "asymmetry": 0.1, "Vzz_axis": "along c", "isotope": "33S", "quadrupole_coupling_size_MHz": 0.188, "highest_NQR_line_MHz": 0.094}}}, "structure": {"cell": {"a": 4.106, "c": 24.085}, "sites": [["Cs", "3a", 0, 0, 0], ["Gd", "3b", 0, 0, 0.5], ["S", "6c", 0, 0, 0.2281]], "relaxed_in": "r²SCAN+rVV10", "starting_structure": "a measured one from the Crystallography Open Database"}, "ground_state": {"method": "r²SCAN+rVV10", "program": "dft", "energy_above_hull_meV_per_atom": 0, "magnetic_order": "antiferromagnetic"}, "notes_on_the_results": {"notes": ["By Löwdin's projections, S's p orbital along the axis of Vzz holds 1.58 electrons, and the two across it 1.60 each on average. These counts move charge from anions to cations, so they compare only between sites with like neighbours, and to about 0.03 electron. In our tests an imbalance of under 0.2 electron followed the gradient poorly."]}, "run_times": {"this_property": ["r²SCAN+rVV10 single point with electric field gradients (8 atoms, 196 k-points, spin-polarised): 30 s on 16 vCPUs (AMD EPYC).", "r²SCAN+rVV10 single point (8 atoms, 196 k-points, spin-polarised): 24 s on 16 vCPUs (AMD EPYC).", "Together these used 14 vCPU-minutes."]}}